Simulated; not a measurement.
{"material": "GaN with Sc on 41.7% of the cation sites, as a (0001) film at -1% biaxial strain", "series": ["GaN with n Sc on cation sites, in a cell of 48 formula units, as a film at -1% strain: the number n changes", "GaN with 20 Sc on cation sites, in a cell of 48 formula units, as a film: the strain changes"], "method": "Plane-wave PAW DFT in our DFT code, with static nuclei, in a neutral periodic cell of 48 formula units, Ga28Sc20N48. Structures were searched with the learned potential PET-MAD, which also proposed the steps, and relaxed on r²SCAN+rVV10's forces at the k-point (¼, ¼, ¼). Values in r²SCAN, PBEsol and LDA are each relaxed again in that functional, on its own lattice, and HSE06's are single points on the r²SCAN+rVV10 structures. Energies, gaps and charges are taken on four k-points that include Γ, after a search for lower electronic states, which also tries spin in the main method, and in the others if the gap is narrow. A gap is between the last filled and the first empty level there, a defect's included. The smooth cutoff is centred at 570 eV, or 510 eV in HSE06. The film is a bulk cell with no surfaces, whose plane is held at this strain from the same composition's stress-free wurtzite phase (positive is tensile). Its height is free. The cations are in one fixed quasi-random arrangement. Coordinations are Hoppe's effective ones, with their weighted bond lengths. The layered structure is the wurtzite's own cell, relaxed with each column's mean buckling held at zero, so it needn't be a minimum. Two cells' levels are lined up by the mean electrostatic potential at their N atoms. There is no vibrational, surface or interface energy.", "known_errors": ["The checks against measurements give mean differences, for r²SCAN+rVV10 unless another method is named. Our marks were set beforehand. A value's is in brackets, and changes between compositions or stresses have to be within 50% of their size, with 80% going the right way.", "The lattice constant a, against AlScN and GaScN films: 0.8% off on 13 values (mark 1%); the changes are 31% off; 9 of 9 go the right way. This met our marks.", "The ratio c/a, against AlScN, AlBN, GaScN and ZnMgO films: 0.9% off on 20 values (mark 1.5%); the changes are 33% off; 12 of 12 go the right way. This met our marks.", "The HSE06 gap, against AlScN, AlBN, AlYN and ZnMgO films: 12% off on 13 values (mark 10%); the changes are 39% off; 7 of 8 go the right way. This missed our marks.", "The dopant's share past which rock salt is lower than wurtzite, against where it first appears in films: 33% off on 4 values (mark 25%). This missed our marks. It's 49% against 35 to 40% in AlScN, 37% against 58% in ZnMgO, and 19% against 30% in AlCrN.", "Other dopants weren't checked, nor the effects of vacancies or strain.", "VASP's r²SCAN+rVV10 differs by 1% on 7 energies (of 339 meV per formula unit on average).", "In undoped crystals, on 33 energies (of 350 meV per formula unit on average), the differences from the RPA are 3% for r²SCAN+rVV10, 5% for r²SCAN, 9% for PBEsol, 6% for LDA and 4% for HSE06.", "A doped cell's stress-free phases are searched twice, the second time harder. So a lower form may remain.", "Another quasi-random arrangement of the dopants changed 36 energies between phases by 5% on average, and 27 meV per formula unit at most."], "doubts": ["Some of these results are doubtful; see the notes after them."], "energy_over_the_wurtzite_phase_meV_per_formula_unit": {"layered hexagonal (held flat)": {"r²SCAN+rVV10": 319.6, "r²SCAN": 325.9, "PBEsol": 300.7, "LDA": 306.1, "HSE06": 329.0, "methods_agree_on_the_sign": "yes"}}, "lowest_of_these": {"r²SCAN+rVV10": "wurtzite", "r²SCAN": "wurtzite", "PBEsol": "wurtzite", "LDA": "wurtzite", "HSE06": "wurtzite"}, "changes": {"from": "GaN with Sc on 41.7% of the cation sites, as a (0001) film at 0% biaxial strain", "the layered hexagonal (held flat) phase's energy over the wurtzite phase's, in meV per formula unit": {"r²SCAN+rVV10": 61.9, "r²SCAN": 59.6, "PBEsol": 60.5, "LDA": 64.0, "HSE06": 60.6, "methods_agree_on_the_sign": "yes"}, "the wurtzite phase's gap, in eV": {"r²SCAN+rVV10": 0.14, "r²SCAN": 0.13, "PBEsol": 0.14, "LDA": 0.13, "HSE06": 0.15, "methods_agree_on_the_sign": "yes"}, "the wurtzite phase's last filled and first empty levels, in eV": {"HSE06": [-0.11, 0.04]}}, "phases": {"wurtzite": {"search": "PET-MAD relaxed 17 starts, of which 17 kept this phase, and r²SCAN+rVV10 refined 1.", "r²SCAN+rVV10": {"a_A": 3.3, "c_A": 5.246, "c_over_a": 1.59, "mean_u": 0.3845, "least_and_most_buckling_of_a_column_A": [0.48, 0.68], "volume_per_cation_site_A3": 24.73, "by_element": {"Ga": {"coordination": 4.0, "bond_A": 1.958, "bader_charge_e": 1.64}, "Sc": {"coordination": 4.0, "bond_A": 2.07, "bader_charge_e": 1.88}, "N": {"coordination": 3.9, "bond_A": 1.997, "bader_charge_e": -1.74}}, "mean_stress_in_the_plane_GPa": -2.7}, "r²SCAN": {"a_A": 3.304, "c_A": 5.264}, "PBEsol": {"a_A": 3.298, "c_A": 5.245}, "LDA": {"a_A": 3.27, "c_A": 5.191}, "gap_eV": {"r²SCAN+rVV10": 3.16, "r²SCAN": 3.17, "PBEsol": 2.72, "LDA": 2.89, "HSE06": 3.97}}, "layered hexagonal (held flat)": {"r²SCAN+rVV10": {"a_A": 3.3, "c_A": 4.852, "c_over_a": 1.47, "mean_u": 0.5, "least_and_most_buckling_of_a_column_A": [0.0, 0.0], "volume_per_cation_site_A3": 22.87, "by_element": {"Ga": {"coordination": 3.1, "bond_A": 1.86, "bader_charge_e": 1.67}, "Sc": {"coordination": 3.9, "bond_A": 2.032, "bader_charge_e": 1.87}, "N": {"coordination": 3.2, "bond_A": 1.916, "bader_charge_e": -1.75}}, "mean_stress_in_the_plane_GPa": -25.7}, "r²SCAN": {"a_A": 3.304, "c_A": 4.9}, "PBEsol": {"a_A": 3.298, "c_A": 4.838}, "LDA": {"a_A": 3.27, "c_A": 4.771}, "gap_eV": {"r²SCAN+rVV10": 2.33, "r²SCAN": 2.39, "PBEsol": 1.91, "LDA": 1.86, "HSE06": 3.13}, "last_filled_and_first_empty_levels'_shifts_from_the_wurtzite_phase_eV": {"HSE06": [0.96, 0.11]}}}, "r²SCAN+rVV10_structure_of_the_wurtzite_phase": {"cell_A": [[9.899, 0.0, 0.0], [0.0, 11.43, 0.0], [0.0, 0.0, 10.492]], "fractional_positions": {"Ga": "0.9982 0.0035 0.9971; 0.1663 0.2440 0.9978; 0.9941 0.0039 0.5040; 0.1562 0.2523 0.5047; 0.9958 0.1679 0.7527; 0.1609 0.4134 0.7515; 0.9963 0.6684 0.2562; 0.1599 0.9193 0.2532; 0.9932 0.4966 0.5074; 0.9961 0.6676 0.7467; 0.1615 0.9199 0.7495; 0.3334 0.1703 0.2573; 0.5028 0.4118 0.2579; 0.5082 0.2490 0.5037; 0.5017 0.7509 0.9999; 0.5069 0.9205 0.2529; 0.5030 0.9146 0.7497; 0.8335 0.2499 0.9964; 0.6737 0.0010 0.5055; 0.8342 0.2498 0.5089; 0.6730 0.1645 0.7500; 0.8328 0.4159 0.7510; 0.6639 0.4975 0.9987; 0.8363 0.9130 0.2544; 0.6770 0.4997 0.5041; 0.8326 0.7484 0.5033; 0.6724 0.6679 0.7539; 0.8382 0.9181 0.7468", "Sc": "0.0014 0.1607 0.2479; 0.1629 0.4130 0.2476; 0.9963 0.4966 0.9897; 0.1591 0.7565 0.0006; 0.1564 0.7539 0.4966; 0.3321 0.9998 0.0049; 0.5011 0.2518 0.9981; 0.3336 0.0034 0.4858; 0.3296 0.1633 0.7402; 0.5070 0.4171 0.7405; 0.3363 0.4975 0.0008; 0.3341 0.6714 0.2481; 0.3304 0.4949 0.4950; 0.5106 0.7529 0.5012; 0.3317 0.6705 0.7505; 0.6724 0.9974 0.9933; 0.6682 0.1637 0.2540; 0.8315 0.4176 0.2504; 0.8347 0.7518 0.9950; 0.6686 0.6663 0.2447", "N": "0.9970 0.9905 0.1839; 0.1738 0.2413 0.1844; 0.9948 0.1667 0.4477; 0.1505 0.4128 0.4448; 0.9990 0.0045 0.6901; 0.1527 0.2529 0.6901; 0.9983 0.1679 0.9413; 0.1673 0.4049 0.9396; 0.9985 0.5105 0.1870; 0.1571 0.7557 0.2029; 0.9876 0.6581 0.4437; 0.1515 0.9265 0.4372; 0.9979 0.5003 0.6970; 0.1552 0.7561 0.6962; 0.9991 0.6653 0.9305; 0.1586 0.9268 0.9355; 0.3341 0.0017 0.2109; 0.4942 0.2498 0.1987; 0.3313 0.1836 0.4479; 0.5157 0.4128 0.4482; 0.3336 0.9869 0.6874; 0.5106 0.2420 0.6904; 0.3288 0.1674 0.9371; 0.5064 0.4198 0.9354; 0.3412 0.4951 0.2043; 0.5022 0.7624 0.1882; 0.3344 0.6704 0.4480; 0.5152 0.9242 0.4382; 0.3233 0.4960 0.6945; 0.5122 0.7510 0.6976; 0.3355 0.6720 0.9522; 0.5000 0.9101 0.9356; 0.6730 0.9923 0.1921; 0.8351 0.2495 0.1824; 0.6724 0.1652 0.4525; 0.8343 0.4115 0.4505; 0.6703 0.9988 0.6942; 0.8337 0.2507 0.6954; 0.6744 0.1687 0.9369; 0.8214 0.4113 0.9376; 0.6564 0.4937 0.1849; 0.8417 0.7536 0.1932; 0.6776 0.6601 0.4418; 0.8347 0.9152 0.4443; 0.6810 0.5080 0.6896; 0.8338 0.7527 0.6924; 0.6604 0.6614 0.9430; 0.8452 0.9206 0.9303"}}, "notes_on_the_results": {"doubts": ["The single point of the wurtzite phase gave no value in VASP.", "The single point of the layered phase gave no value in VASP."]}, "run_times": ["one phase's search with PET-MAD, and its r²SCAN+rVV10 relaxations in our DFT code, 2 runs (96 atoms): 163 to 249 s each on 4 vCPUs (AMD EPYC).", "one phase's r²SCAN+rVV10 relaxations in our DFT code as a clamped film, with starts and steps from PET-MAD (96 atoms): 126 s on 8 vCPUs (AMD EPYC).", "one route's r²SCAN+rVV10 relaxations and elastic bands in our DFT code, with starts and steps from PET-MAD (96 atoms): 1,548 s on 8 vCPUs (Intel Xeon).", "r²SCAN+rVV10 single points in our DFT code, with a search for lower electronic states and Bader charges (96 atoms): 926 s on 8 vCPUs (Intel Xeon).", "the phases, bands and saddle relaxed again in r²SCAN, in our DFT code, with steps from PET-MAD (96 atoms): 1,306 s on 8 vCPUs (Intel Xeon).", "r²SCAN single points in our DFT code, with a search for lower electronic states (96 atoms): 425 s on 8 vCPUs (Intel Xeon).", "the phases, bands and saddle relaxed again in PBEsol, in our DFT code, with steps from PET-MAD (96 atoms): 647 s on 8 vCPUs (Intel Xeon).", "PBEsol single points in our DFT code, with a search for lower electronic states (96 atoms): 225 s on 8 vCPUs (Intel Xeon).", "the phases, bands and saddle relaxed again in LDA, in our DFT code, with steps from PET-MAD (96 atoms): 2,481 s on 8 vCPUs (Intel Xeon).", "LDA single points in our DFT code, with a search for lower electronic states (96 atoms): 108 s on 8 vCPUs (Intel Xeon).", "HSE06 single points in our DFT code, with a search for lower electronic states (96 atoms): 791 s on 16 vCPUs (AMD EPYC)."]}